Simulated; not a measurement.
{"formula": "CsAuF6", "space_group": "R-3", "property": "Seebeck coefficient against doping and temperature", "of": {"carriers": "electrons"}, "method": {"name": "Boltzmann equation at a constant relaxation time, on r²SCAN's bands with spin–orbit coupling", "program": "The DFT code and BoltzTraP2 26.3.1", "known_error": "In our only tests with gaps over 1 eV in r²SCAN, on three oxides and TiCoSb, whose gaps reach 2.2 eV, it fell short of all 14 measured coefficients, typically by a third."}, "notes": ["BoltzTraP2 interpolated the bands from 50 k-points that symmetry leaves distinct, and misses further points near the edges by about 1 meV.", "Each mass is that of one parabolic band with as many electrons and the same conductivity or Seebeck coefficient.", "The values without an axis are for grains of all orientations side by side.", "While one sign of carrier conducts, the coefficient depends on how the relaxation time changes with energy, and not on its length. The second set of values has scattering in proportion to the density of states, which in doped crystals missed measurements by more, nearly always falling short, and sometimes had the wrong sign.", "Doping only moves the Fermi level in the static crystal's bands, which is crude at 10²¹ per cm³. Phonon drag and polarons are left out, and whether the crystal can be so doped or so heated isn't calculated.", "The remaining notes are on the crystal's structure and ground state.", "In our tests on compounds of Rh, Ir, Pd, Pt or Au with oxygen or a halogen, the gap in r²SCAN was typically 30 to 50% narrower than HSE06's, which may itself be too wide.", "With spin–orbit coupling a gap in r²SCAN is usually too narrow, so it needn't be nearer the real one than the gap without."], "caution": "Some of these results are doubtful; see the notes after them.", "structure": {"cell": {"a": 7.864, "c": 7.968}, "sites": [["Cs", "3a", 0, 0, 0], ["Au", "3b", 0, 0, 0.5], ["F", "18f", 0.0496, 0.2165, 0.6411]], "relaxed_in": "r²SCAN", "starting_structure": "a calculated one from the Materials Cloud three-dimensional crystals database, as copied in the data set Massive Atomic Diversity"}, "values": {"net_doping_per_cm3": [1e+18, 1e+19, 1e+20, 1e+21], "seebeck_coefficient_microvolt_per_K": {"300 K": [-811, -612, -414, -217], "600 K": [-852, -653, -455, -254], "900 K": [-864, -666, -467, -266]}, "seebeck_coefficient_with_scattering_by_density_of_states_microvolt_per_K": {"300 K": [-758, -560, -362, -168], "600 K": [-824, -626, -427, -228], "900 K": [-847, -649, -450, -250]}, "seebeck_coefficient_by_axis_microvolt_per_K": {"a": {"300 K": [-807, -608, -410, -212], "600 K": [-848, -650, -451, -251], "900 K": [-862, -663, -464, -264]}, "c": {"300 K": [-827, -628, -430, -234], "600 K": [-864, -666, -467, -267], "900 K": [-873, -675, -476, -275]}}, "conductivity_over_relaxation_time_1e18_per_ohm_m_s": {"300 K": [0.0027, 0.027, 0.27, 2.4], "600 K": [0.0013, 0.013, 0.13, 1.2], "900 K": [0.00081, 0.0081, 0.081, 0.77]}, "conductivity_over_relaxation_time_by_axis_1e18_per_ohm_m_s": {"a": {"300 K": [0.0032, 0.032, 0.32, 2.9], "600 K": [0.0015, 0.015, 0.15, 1.4], "900 K": [0.00093, 0.0093, 0.093, 0.88]}, "c": {"300 K": [0.0016, 0.016, 0.16, 1.5], "600 K": [0.00085, 0.0085, 0.085, 0.81], "900 K": [0.00057, 0.0057, 0.057, 0.54]}}, "fermi_level_above_the_conduction_band_bottom_eV": {"300 K": [-0.2, -0.14, -0.08, -0.01], "600 K": [-0.45, -0.33, -0.21, -0.09], "900 K": [-0.71, -0.53, -0.35, -0.17]}, "conductivity_mass_in_electron_masses": {"300 K": [11, 11, 11, 12], "600 K": [22, 22, 22, 24], "900 K": [35, 35, 35, 37]}, "seebeck_mass_in_electron_masses": {"300 K": [12, 12, 12, 11], "600 K": [8.0, 8.0, 8.0, 7.6], "900 K": [5.9, 5.9, 5.9, 5.6]}, "highest_power_factor_over_relaxation_time_1e10_W_per_m_K2_s": {"300 K": 11, "600 K": 7.7, "900 K": 5.5}, "doping_at_that_power_factor_per_cm3": {"300 K": 1e+21, "600 K": 1e+21, "900 K": 1e+21}, "seebeck_coefficient_at_that_power_factor_microvolt_per_K": {"300 K": -217, "600 K": -254, "900 K": -266}, "gap_of_these_bands_eV": 2.81}, "ground_state": {"method": "r²SCAN", "program": "dft", "energy_above_hull_meV_per_atom": 0, "magnetic_order": "none"}, "notes_on_the_results": {"notes": ["The electrons are so heavy that they may hop rather than move in bands, which the calculation assumes.", "The bands have a gap of 2.81 eV, against a gap of 2.94 eV without spin–orbit coupling.", "Within 0.3 eV of their bottom, the conduction bands have minima at the zone-boundary point k = (0.5, 0.5, 0) (3 valleys), at Γ (one valley, 0.03 eV higher), at Γ (one valley, 0.07 eV higher) and at a point near k = (0.01, 0.58, 0.39) (one valley, 0.08 eV higher). Here k is in the reciprocal axes of the conventional cell. Valleys with a barrier of under 15 meV between them count as one.", "The highest power factor is sought among the dopings of 10¹⁷ to 10²¹ per cm³ that give the coefficient the carriers' own sign, and leave the Fermi level within 0.5 eV of the gap. At 300, 600 and 900 K it is still rising at one of those limits."]}, "run_times": {"this_property": ["r²SCAN+SOC single point with band energies, 2 runs (8 atoms, 81 k-points): 6 s (bands at 40 k-points) and 9 s (bands at 50 k-points) on 16 vCPUs (AMD EPYC).", "BoltzTraP2, band interpolation and Boltzmann transport (8 atoms, 8 bands, 50 irreducible k-points): 5 s on 4 vCPUs (Intel Xeon).", "BoltzTraP2, band interpolation and search for valleys (8 atoms, 8 bands, 50 irreducible k-points): 2 s on 4 vCPUs (Intel Xeon).", "Together these used 4.5 vCPU-minutes."]}}